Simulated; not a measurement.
{"subject": "A step of wet etching: the In–N bond of In(OH)₂(H₂O)–NH₂, attacked in water by Br₂, as an oxidant, with 3 further water molecules", "context": "The cluster is a free molecule that stands for one site of InN, with no lattice to hold it. A metal starts with at most four neighbours here, fewer than it has in many solids, and so may react far more easily than its film. Its levels include its uptake of water, which is taken to be fast, so they aren't like for like with a nonmetal's. It can take up only the case's own few waters, which it shares with any second metal, so it may still have too few. The etchant is met in bromine water, and HBr with an oxidant. Clusters and etchants are crossed systematically, so this needn't be a workable etch, and one step's rate isn't a film's etch rate.", "cluster_smiles": "[OH][In:1]([OH])(<-[OH2])[NH2:2]", "etchant_smiles": "[Br:3][Br:4]", "numbered_atoms": "1 is the centre, 2 leaves it, and 3 or an atom like it attacks, and parts from 4. Protons on N, O, S and halogens are free to move, so the names are of the starting forms.", "total_charge": 0, "method": {"search": "A learned potential (OrbMol-v2), with a correction for the solvent that we fitted to DFT, searched at random for the complexes, intermediates and saddles, with protons passing directly or by way of the other molecules. It kept only paths on which the named etchant breaks the named bond, though a water may bind the centre too, and which leave the cluster's other bonds whole. So an attack by another of the molecules, on another bond or on a capping group may be faster. Most of that search ran on a quicker network that we taught to copy the potential, which then refined the lowest. A second search tried more of the waters on each metal, and other ways of sharing them and their protons, at the minima and saddles of the likelier paths, and a third did so again at those that then seemed to decide the barrier. DFT converged those that seemed clearly lower, and ωB97M-V chose among them. B3LYP-D4 binds each of a metal's ligands about 10 kJ/mol more weakly than ωB97M-V. That, and its liking for H₃O⁺, were then allowed for in choosing those forms, the paths and the side wells. All structures are closed shells, so no path by way of radicals, or of the solid's own electrons and holes, was searched.", "structures_and_vibrations": "B3LYP-D4 in PySCF, in a C-PCM continuum of water with SMD's radii (but at least 2 Å for metals), then converged the lowest candidates, followed each saddle downhill to both its ends by relaxations in short steps, and gave the vibrations, by differences of its forces. Its basis is def2-SVP on H to F, and def2-TZVP on heavier atoms without the main groups' f functions, with diffuse functions on N, chalcogens and halogens. Every structure, vibration and energy here is from DFT or beyond. ", "energies": "Final energies are single points by PySCF, in the def2-TZVPD basis with density fitting, in SMD's continuum of water at 25 °C, with SMD18's radii for Br and I and at least 2 Å for each metal. Elements past Kr have def2's scalar-relativistic core potentials, and there is no other relativity, no spin–orbit coupling and no counterpoise correction. The second continuum is C-PCM, with 1.2 times the van der Waals radii (1.32 Å for H, and at least 2.4 Å for metals) and no surface tensions. The values in a vacuum are on the same structures. There most ions with two or more negative charges don't bind their last electrons, which only the basis holds in. CCSD(T) is a composite estimate of its basis limit in a vacuum, with ωB97M-V's solvation energy added: Hartree–Fock in quadruple zeta, MP2's correlation extrapolated from triple and quadruple zeta (both by PySCF), and Psi4's DLPNO-CCSD(T) less its local MP2 in triple zeta, with its normal cut-offs, but for a tight one on pairs and looser ones on triples. The bases are jun-cc-pV(n+d)Z for H, B to F and Al to Cl, cc-pwCVnZ for the d block, and aug-cc-pwCVnZ less its highest diffuse shell for the heavier p block, with core potentials from Cu on. The d block's outer cores and the heavier p block's d shells are correlated, and other cores are frozen. On 14 small reactions of ours, the local approximation was 0.014 eV (0.6% of their mean size) from canonical CCSD(T) on average, and at most 0.04 eV (3%), and bound every complex a little too weakly.", "charges_and_bond_orders": "Charges, Wiberg's bond orders (both in intrinsic atomic orbitals) and frontier levels are ωB97M-V's in SMD. Atoms are numbered by their lines in that point's own structure, and angles are in degrees.", "free_energies": "A free energy adds to each method's energy the zero-point and thermal terms of a rigid rotor and harmonic oscillator, with Grimme's free-rotor entropy for soft modes, at 1 mol/L. Each state is the lowest arrangement that was found for it, with no symmetry number or entropy of conformers, so values are for one bond. Changes of conformer and of hydrogen bonds, the moves of protons away from an intermediate's centre or within the reactants' and products' complexes, and a metal's uptake of water are all taken to be fast.", "barriers_and_rates": "The barrier is the largest rise in free energy along the path, from the separate reactants, their complex, or any intermediate that is reached before that rise's top. B3LYP-D4, with estimated thermal terms, judges which minima off the path are so reached. But where such a minimum seemed deep enough to raise the barrier, and its way in lay within about 30 kJ/mol of that top, ωB97M-V at 25 °C settles it for all methods. Every method's barrier is along the path that is lowest by ωB97M-V, which needn't be its own lowest. Rates are Eyring's, with no tunnelling or recrossing. The continuum is that of pure water at 25 °C at every temperature, which is a rough stand-in for a hot or concentrated bath, and its own entropy is counted in the energy. Bringing molecules together costs a gas's entropy here, so a barrier from the separate reactants probably grows too fast with temperature, by roughly 15 kJ/mol in 100 K, and these rates give no reliable activation energy."}, "known_errors": "These calculations missed their check against measurements, in every method. On 31 measured rates of molecules in water, ωB97M-V's barriers are 13 kJ/mol (17%) off on average, which is over a hundredfold in rate. It orders 49 of 53 clearly different pairs of molecules' rates rightly, but its differences are about as far off as the measured ones are large. Against 19 etch rates of Si, Ge and their compounds, each taken as one site's barrier, it's 27 kJ/mol (30%) off, and orders only 16 of 21 clear pairs rightly, so it doesn't predict selectivities. Its 22 activation energies are 30 kJ/mol (51%) too low on average. No molecule tested an oxidation, fluoride's attack on Si, or any bond of Si or Ge but Si–O, and nothing tested HfO₂, ZrO₂, a low-k film or any III–V compound but AlN. For metals, ωB97M-V's barriers are 15 kJ/mol (29%) too low on average for eight exchanges on dissolved Al and Ga. Against nine etch rates of metals' oxides they are 44 (54%) too low, and order only 8 of 14 clear pairs rightly. The products' complex is the lowest oxidised form that was found, which may lie further steps beyond the last saddle. In our own tests, three new searches in place of the one, with an earlier and less thorough way of following them up, moved 102 barriers by 4 kJ/mol (6%) on average, 13 of them by over 10, and by at most 26. Converging and vibrating the structures again in a triple-zeta basis on every atom moved 21 smaller cases' barriers by 1.2 kJ/mol (1.4%) on average, and by at most 4. The forces leave out the grid's response. Adding it, on a finer grid, moved 34 structures' free energies by 0.3 kJ/mol on average (0.4% of a typical barrier), and by at most 3.", "separate_reactants": {"about": "The zero of every level is the cluster alone at 1 mol/L, and the etchant together with its waters at 1 mol/L, each in the continuum. The cluster's form has NH₃(In) and OH(In) in place of the named form's NH₂(In) and OH₂(In), since none was found that is clearly lower by ωB97M-V. Its metal has taken up no more water there, so the other levels include any that it then binds.", "cluster": {"centre": "In2", "centre's_charge": 1.64, "centre's_neighbours": [{"atoms": "In2–N1", "group": "NH₃, which leaves", "length_ang": 2.239, "bond_order": 0.36, "charge": -0.82, "hydrogen_bonds_accepted": 0}, {"atoms": "In2–O3", "group": "OH", "length_ang": 2.061, "bond_order": 0.58, "charge": -1.01, "hydrogen_bonds_accepted": 0, "angle_from_the_leaving_atom": 106}, {"atoms": "In2–O4", "group": "OH", "length_ang": 2.062, "bond_order": 0.59, "charge": -1.01, "hydrogen_bonds_accepted": 0, "angle_from_the_leaving_atom": 98}, {"atoms": "In2–O5", "group": "OH", "length_ang": 2.063, "bond_order": 0.58, "charge": -1.01, "hydrogen_bonds_accepted": 0, "angle_from_the_leaving_atom": 107}], "highest_filled_eV": -10.508, "lowest_empty_eV": 0.161}, "etchant_with_its_waters": {"molecules": "Br₂ + 3 H₂O", "highest_filled_eV": -10.141}}, "mechanism": "oxidation in several steps", "lowest_path_found": [{"point": "the reactants' complex", "molecules": "InH₁₀NO₅ + Br₂ + H₂O", "free_energy_at_25_C_kJ_per_mol": {"ωB97M-V": 17.4, "PBE0-D3(BJ)": 23.6, "r²SCAN-D4": 4.5, "LC-ωPBE-D3(BJ)": 25.3, "ωB97M-V in C-PCM": 8.8}, "energy_without_thermal_terms_by_ωB97M-V_kJ_per_mol": -52.3, "centre": "In2", "centre's_charge": 1.54, "centre's_neighbours": [{"atoms": "In2–N5", "group": "NH₃, which leaves", "length_ang": 2.297, "bond_order": 0.32, "charge": -0.81, "hydrogen_bonds_accepted": 0}, {"atoms": "In2–O1", "group": "OH", "length_ang": 2.126, "bond_order": 0.46, "charge": -0.96, "hydrogen_bonds_accepted": 1, "angle_from_the_leaving_atom": 92}, {"atoms": "In2–O3", "group": "OH", "length_ang": 2.099, "bond_order": 0.53, "charge": -1.02, "hydrogen_bonds_accepted": 0, "angle_from_the_leaving_atom": 90}, {"atoms": "In2–O4", "group": "OH", "length_ang": 2.113, "bond_order": 0.52, "charge": -1.04, "hydrogen_bonds_accepted": 0, "angle_from_the_leaving_atom": 100}, {"atoms": "In2–O8", "group": "OH₂", "length_ang": 2.419, "bond_order": 0.2, "charge": -0.72, "hydrogen_bonds_accepted": 0, "angle_from_the_leaving_atom": 168}, {"atoms": "In2–O9", "group": "OH₂", "length_ang": 2.4, "bond_order": 0.2, "charge": -0.73, "hydrogen_bonds_accepted": 0, "angle_from_the_leaving_atom": 89}]}, {"point": "held point 1", "what": "No lower saddle was found for this part, in which N5–Br6 forms. In its place this is the structure relaxed with N5–Br6 held apart, from which DFT falls to the bonded side when it's let go.", "force_left_on_that_bond_eV_per_ang": 0.11, "free_energy_at_25_C_kJ_per_mol": {"ωB97M-V": 65.7, "PBE0-D3(BJ)": 67.0, "r²SCAN-D4": 63.7, "LC-ωPBE-D3(BJ)": 69.8, "ωB97M-V in C-PCM": 51.5}, "energy_without_thermal_terms_by_ωB97M-V_kJ_per_mol": -1.6, "centre": "In2", "centre's_charge": 1.54, "centre's_neighbours": [{"atoms": "In2–N5", "group": "NH₂, which leaves", "length_ang": 2.107, "bond_order": 0.62, "charge": -1.05, "hydrogen_bonds_accepted": 1}, {"atoms": "In2–O1", "group": "OH", "length_ang": 2.097, "bond_order": 0.5, "charge": -0.95, "hydrogen_bonds_accepted": 1, "angle_from_the_leaving_atom": 118}, {"atoms": "In2–O3", "group": "OH", "length_ang": 2.068, "bond_order": 0.58, "charge": -1.01, "hydrogen_bonds_accepted": 0, "angle_from_the_leaving_atom": 130}, {"atoms": "In2–O4", "group": "OH₂", "length_ang": 2.375, "bond_order": 0.23, "charge": -0.75, "hydrogen_bonds_accepted": 0, "angle_from_the_leaving_atom": 88}, {"atoms": "In2–O10", "group": "OH₂", "length_ang": 2.35, "bond_order": 0.24, "charge": -0.75, "hydrogen_bonds_accepted": 0, "angle_from_the_leaving_atom": 95}], "other_changing_bonds": [{"atoms": "N5–Br6", "length_ang": 3.506, "bond_order": 0}]}, {"point": "intermediate 1", "what": "an intermediate with the bond whole, and no new group other than water on the metal", "molecules": "InH₁₀NO₅Br₂ + H₂O", "free_energy_at_25_C_kJ_per_mol": {"ωB97M-V": -9.8, "PBE0-D3(BJ)": -6.6, "r²SCAN-D4": -25.9, "LC-ωPBE-D3(BJ)": 1.3, "ωB97M-V in C-PCM": -28.4}, "energy_without_thermal_terms_by_ωB97M-V_kJ_per_mol": -87.2, "centre": "In2", "centre's_charge": 1.56, "centre's_neighbours": [{"atoms": "In2–N5", "group": "NH₂(Br), which leaves", "length_ang": 2.286, "bond_order": 0.34, "charge": -0.76, "hydrogen_bonds_accepted": 0}, {"atoms": "In2–O1", "group": "OH₂", "length_ang": 2.326, "bond_order": 0.24, "charge": -0.72, "hydrogen_bonds_accepted": 0, "angle_from_the_leaving_atom": 93}, {"atoms": "In2–O3", "group": "OH", "length_ang": 2.07, "bond_order": 0.57, "charge": -1.0, "hydrogen_bonds_accepted": 0, "angle_from_the_leaving_atom": 98}, {"atoms": "In2–O4", "group": "OH₂", "length_ang": 2.337, "bond_order": 0.23, "charge": -0.72, "hydrogen_bonds_accepted": 0, "angle_from_the_leaving_atom": 180}, {"atoms": "In2–O9", "group": "OH", "length_ang": 2.089, "bond_order": 0.51, "charge": -0.95, "hydrogen_bonds_accepted": 1, "angle_from_the_leaving_atom": 97}, {"atoms": "In2–O10", "group": "OH₂", "length_ang": 2.305, "bond_order": 0.26, "charge": -0.74, "hydrogen_bonds_accepted": 0, "angle_from_the_leaving_atom": 90}]}, {"point": "held point 2", "what": "No lower saddle was found for this part, in which Br6–Br7 breaks. In its place this is the structure relaxed with Br6–Br7 held apart, from which DFT falls to the bonded side when it's let go.", "force_left_on_that_bond_eV_per_ang": 0.12, "free_energy_at_25_C_kJ_per_mol": {"ωB97M-V": -1.6, "PBE0-D3(BJ)": 12.9, "r²SCAN-D4": 1.7, "LC-ωPBE-D3(BJ)": 5.9, "ωB97M-V in C-PCM": -18.7}, "energy_without_thermal_terms_by_ωB97M-V_kJ_per_mol": -82.2, "centre": "In2", "centre's_charge": 1.57, "centre's_neighbours": [{"atoms": "In2–N5", "group": "NH₂(Br), which leaves", "length_ang": 2.351, "bond_order": 0.28, "charge": -0.7, "hydrogen_bonds_accepted": 0}, {"atoms": "In2–O1", "group": "OH", "length_ang": 2.08, "bond_order": 0.56, "charge": -1.02, "hydrogen_bonds_accepted": 0, "angle_from_the_leaving_atom": 95}, {"atoms": "In2–O3", "group": "OH", "length_ang": 2.082, "bond_order": 0.55, "charge": -1.01, "hydrogen_bonds_accepted": 0, "angle_from_the_leaving_atom": 95}, {"atoms": "In2–O4", "group": "OH₂", "length_ang": 2.314, "bond_order": 0.24, "charge": -0.72, "hydrogen_bonds_accepted": 0, "angle_from_the_leaving_atom": 165}, {"atoms": "In2–O9", "group": "OH₂", "length_ang": 2.271, "bond_order": 0.28, "charge": -0.73, "hydrogen_bonds_accepted": 0, "angle_from_the_leaving_atom": 91}, {"atoms": "In2–O10", "group": "OH₂", "length_ang": 2.289, "bond_order": 0.27, "charge": -0.73, "hydrogen_bonds_accepted": 0, "angle_from_the_leaving_atom": 84}], "other_changing_bonds": [{"atoms": "Br6–Br7", "length_ang": 3.996, "bond_order": 0}]}, {"point": "intermediate 2", "what": "an intermediate with the bond whole, and no new group other than water on the metal, after the oxidant has split", "molecules": "InH₁₀NO₅Br⁺ + Br⁻ + H₂O", "free_energy_at_25_C_kJ_per_mol": {"ωB97M-V": -27.8, "PBE0-D3(BJ)": -17.4, "r²SCAN-D4": -28.1, "LC-ωPBE-D3(BJ)": -22.0, "ωB97M-V in C-PCM": -48.3}, "energy_without_thermal_terms_by_ωB97M-V_kJ_per_mol": -110.3, "centre": "In2", "centre's_charge": 1.55, "centre's_neighbours": [{"atoms": "In2–N5", "group": "NH₂(Br), which leaves", "length_ang": 2.342, "bond_order": 0.28, "charge": -0.69, "hydrogen_bonds_accepted": 0}, {"atoms": "In2–O1", "group": "OH", "length_ang": 2.094, "bond_order": 0.51, "charge": -0.95, "hydrogen_bonds_accepted": 1, "angle_from_the_leaving_atom": 99}, {"atoms": "In2–O3", "group": "OH₂", "length_ang": 2.319, "bond_order": 0.25, "charge": -0.72, "hydrogen_bonds_accepted": 0, "angle_from_the_leaving_atom": 83}, {"atoms": "In2–O4", "group": "OH", "length_ang": 2.076, "bond_order": 0.57, "charge": -1.01, "hydrogen_bonds_accepted": 0, "angle_from_the_leaving_atom": 94}, {"atoms": "In2–O8", "group": "OH₂", "length_ang": 2.297, "bond_order": 0.26, "charge": -0.72, "hydrogen_bonds_accepted": 0, "angle_from_the_leaving_atom": 163}, {"atoms": "In2–O9", "group": "OH₂", "length_ang": 2.275, "bond_order": 0.29, "charge": -0.74, "hydrogen_bonds_accepted": 0, "angle_from_the_leaving_atom": 83}], "imaginary_modes_counted_as_real_per_cm": ["17i"]}, {"point": "saddle 1", "what": "Between the two ends of its descents, In2–Br7 forms and In2–O8 breaks.", "unstable_mode_per_cm": "44i", "that_mode_mostly_changes": ["In2–Br7"], "free_energy_at_25_C_kJ_per_mol": {"ωB97M-V": -10.4, "PBE0-D3(BJ)": 3.6, "r²SCAN-D4": -11.6, "LC-ωPBE-D3(BJ)": 1.2, "ωB97M-V in C-PCM": -28.8}, "energy_without_thermal_terms_by_ωB97M-V_kJ_per_mol": -91.6, "centre": "In2", "centre's_charge": 1.45, "centre's_neighbours": [{"atoms": "In2–N5", "group": "NH₂(Br), which leaves", "length_ang": 2.4, "bond_order": 0.25, "charge": -0.68, "hydrogen_bonds_accepted": 0}, {"atoms": "In2–O1", "group": "OH", "length_ang": 2.069, "bond_order": 0.54, "charge": -0.94, "hydrogen_bonds_accepted": 1, "angle_from_the_leaving_atom": 88}, {"atoms": "In2–O3", "group": "OH", "length_ang": 2.056, "bond_order": 0.58, "charge": -0.99, "hydrogen_bonds_accepted": 0, "angle_from_the_leaving_atom": 93}, {"atoms": "In2–O4", "group": "OH₂", "length_ang": 2.41, "bond_order": 0.21, "charge": -0.73, "hydrogen_bonds_accepted": 0, "angle_from_the_leaving_atom": 133}, {"atoms": "In2–Br7", "group": "Br", "length_ang": 3.233, "bond_order": 0.28, "charge": -0.72, "hydrogen_bonds_accepted": 1, "angle_from_the_leaving_atom": 68}, {"atoms": "In2–O8", "group": "OH₂", "length_ang": 2.402, "bond_order": 0.21, "charge": -0.72, "hydrogen_bonds_accepted": 0, "angle_from_the_leaving_atom": 155}, {"atoms": "In2–O10", "group": "OH₂", "length_ang": 2.335, "bond_order": 0.25, "charge": -0.74, "hydrogen_bonds_accepted": 0, "angle_from_the_leaving_atom": 78}], "other_imaginary_modes_counted_as_real_per_cm": ["92i"]}, {"point": "intermediate 3", "what": "an intermediate with the bond whole, and a new group other than water on the metal, after the oxidant has split", "molecules": "InH₈NO₄Br₂ + 2 H₂O", "free_energy_at_25_C_kJ_per_mol": {"ωB97M-V": -45.7, "PBE0-D3(BJ)": -38.8, "r²SCAN-D4": -49.4, "LC-ωPBE-D3(BJ)": -41.5, "ωB97M-V in C-PCM": -70.8}, "energy_without_thermal_terms_by_ωB97M-V_kJ_per_mol": -130.4, "centre": "In2", "centre's_charge": 1.38, "centre's_neighbours": [{"atoms": "In2–N5", "group": "NH₂(Br), which leaves", "length_ang": 2.391, "bond_order": 0.25, "charge": -0.69, "hydrogen_bonds_accepted": 0}, {"atoms": "In2–O1", "group": "OH", "length_ang": 2.099, "bond_order": 0.5, "charge": -0.95, "hydrogen_bonds_accepted": 1, "angle_from_the_leaving_atom": 94}, {"atoms": "In2–O3", "group": "OH₂", "length_ang": 2.306, "bond_order": 0.26, "charge": -0.74, "hydrogen_bonds_accepted": 0, "angle_from_the_leaving_atom": 171}, {"atoms": "In2–O4", "group": "OH₂", "length_ang": 2.326, "bond_order": 0.24, "charge": -0.74, "hydrogen_bonds_accepted": 0, "angle_from_the_leaving_atom": 86}, {"atoms": "In2–Br6", "group": "Br", "length_ang": 2.646, "bond_order": 0.67, "charge": -0.55, "hydrogen_bonds_accepted": 0, "angle_from_the_leaving_atom": 92}, {"atoms": "In2–O8", "group": "OH", "length_ang": 2.109, "bond_order": 0.48, "charge": -0.95, "hydrogen_bonds_accepted": 1, "angle_from_the_leaving_atom": 86}]}, {"point": "saddle 2", "what": "Between the two ends of its descents, In2–N5 breaks.", "unstable_mode_per_cm": "104i", "that_mode_mostly_changes": ["In2–N5"], "free_energy_at_25_C_kJ_per_mol": {"ωB97M-V": -21.4, "PBE0-D3(BJ)": -16.8, "r²SCAN-D4": -24.0, "LC-ωPBE-D3(BJ)": -14.8, "ωB97M-V in C-PCM": -38.1}, "energy_without_thermal_terms_by_ωB97M-V_kJ_per_mol": -106.9, "centre": "In2", "centre's_charge": 1.38, "centre's_neighbours": [{"atoms": "In2–N5", "group": "NH₂(Br), which leaves", "length_ang": 3.18, "bond_order": 0.07, "charge": -0.69, "hydrogen_bonds_accepted": 1}, {"atoms": "In2–O1", "group": "OH", "length_ang": 2.076, "bond_order": 0.53, "charge": -0.94, "hydrogen_bonds_accepted": 1, "angle_from_the_leaving_atom": 67}, {"atoms": "In2–O3", "group": "OH₂", "length_ang": 2.319, "bond_order": 0.26, "charge": -0.74, "hydrogen_bonds_accepted": 0, "angle_from_the_leaving_atom": 74}, {"atoms": "In2–O4", "group": "OH", "length_ang": 2.074, "bond_order": 0.53, "charge": -0.93, "hydrogen_bonds_accepted": 1, "angle_from_the_leaving_atom": 77}, {"atoms": "In2–Br6", "group": "Br", "length_ang": 2.572, "bond_order": 0.76, "charge": -0.49, "hydrogen_bonds_accepted": 0, "angle_from_the_leaving_atom": 167}, {"atoms": "In2–O10", "group": "OH₂", "length_ang": 2.327, "bond_order": 0.26, "charge": -0.74, "hydrogen_bonds_accepted": 0, "angle_from_the_leaving_atom": 96}]}, {"point": "the products' complex", "molecules": "InH₇O₄Br₂ + H₃NO + H₂O", "free_energy_at_25_C_kJ_per_mol": {"ωB97M-V": -66.2, "PBE0-D3(BJ)": -66.2, "r²SCAN-D4": -71.1, "LC-ωPBE-D3(BJ)": -64.1, "ωB97M-V in C-PCM": -100.0}, "energy_without_thermal_terms_by_ωB97M-V_kJ_per_mol": -158.5, "centre": "In2", "centre's_charge": 1.24, "centre's_neighbours": [{"atoms": "In2–N5", "group": "NH₂(O), which leaves", "length_ang": 4.001, "bond_order": 0, "charge": -0.41, "hydrogen_bonds_accepted": 1}, {"atoms": "In2–O3", "group": "OH", "length_ang": 2.129, "bond_order": 0.43, "charge": -0.9, "hydrogen_bonds_accepted": 2}, {"atoms": "In2–O4", "group": "OH₂", "length_ang": 2.346, "bond_order": 0.24, "charge": -0.73, "hydrogen_bonds_accepted": 0}, {"atoms": "In2–Br6", "group": "Br", "length_ang": 2.628, "bond_order": 0.69, "charge": -0.52, "hydrogen_bonds_accepted": 0}, {"atoms": "In2–Br7", "group": "Br", "length_ang": 2.619, "bond_order": 0.7, "charge": -0.51, "hydrogen_bonds_accepted": 0}, {"atoms": "In2–O9", "group": "OH₂", "length_ang": 2.246, "bond_order": 0.29, "charge": -0.76, "hydrogen_bonds_accepted": 0}, {"atoms": "In2–O10", "group": "OH₂", "length_ang": 2.343, "bond_order": 0.23, "charge": -0.73, "hydrogen_bonds_accepted": 0}]}], "barrier": {"at_25_C_kJ_per_mol": {"ωB97M-V": 65.7, "PBE0-D3(BJ)": 67.0, "r²SCAN-D4": 63.7, "LC-ωPBE-D3(BJ)": 69.8, "ωB97M-V in C-PCM": 51.5}, "range_over_the_methods_kJ_per_mol": 18.3, "that_range_as_percent_of_ωB97M-V's_barrier": 28, "by_ωB97M-V_it_runs": "from the separate reactants to held point 1", "its_parts_by_ωB97M-V_kJ_per_mol": {"energy_in_a_vacuum": -115.1, "the_continuum": 113.6, "zero_point_energy": 6.5, "thermal_enthalpy": -5.0, "minus_T_times_entropy": 65.8}, "the_same_rise_by_the_structures'_B3LYP-D4_kJ_per_mol": 69.5}, "rates": [{"celsius": 25, "barrier_by_ωB97M-V_kJ_per_mol": 65.7, "log10_of_the_rate_per_second_with_1_mol_per_L_of_etchant": {"ωB97M-V": 1.3, "PBE0-D3(BJ)": 1.1, "r²SCAN-D4": 1.6, "LC-ωPBE-D3(BJ)": 0.6, "ωB97M-V in C-PCM": 3.8}}, {"celsius": 80, "barrier_by_ωB97M-V_kJ_per_mol": 77.7, "log10_of_the_rate_per_second_with_1_mol_per_L_of_etchant": {"ωB97M-V": 1.4, "PBE0-D3(BJ)": 1.2, "r²SCAN-D4": 1.7, "LC-ωPBE-D3(BJ)": 0.8, "ωB97M-V in C-PCM": 3.5}}], "net_reaction": {"about": "That bond's reaction with the neutral reagent, between separate molecules in the continuum with no explicit water, each at 1 mol/L but for water, which is pure. The form of [NH2][In]([OH])([OH])<-[OH2] that is used has NH₃(In) and OH(In) in place of the named form's NH₂(In) and OH₂(In), since none was found that is clearly lower by ωB97M-V. The path's own products may differ from these, as by taking up water. Against eight measured equilibria, ωB97M-V's net reactions are 28 kJ/mol (109%) too favourable for the four in which HF replaces a borate's OH, and 6 (47%) off on average for the rest.", "smiles": "BrBr + [NH2][In]([OH])([OH])<-[OH2] >> NBr + [OH][In]([OH])(<-[OH2])[Br]", "free_energy_at_25_C_kJ_per_mol": {"ωB97M-V": -22.7, "PBE0-D3(BJ)": -23.7, "r²SCAN-D4": -24.8, "LC-ωPBE-D3(BJ)": -17.7, "CCSD(T)": -18.3, "ωB97M-V in C-PCM": -21.8}, "energy_without_thermal_terms_by_ωB97M-V_kJ_per_mol": -21.3}, "starts_in_the_search": 7557, "doubts": ["Some of these results are doubtful; see the notes after them."], "series": ["In(OH)₂(H₂O) bound to an element of group V, in which what changes is the group that leaves", "M(OH)₂(H₂O)–NH₂, in which what changes is the element M", "In(OH)₂(H₂O)–NH₂ with each etchant"], "structures_ang": {"the separate cluster": ["N 0.148 1.613 0.487", "In 0.046 -0.521 -0.181", "O 1.278 -0.662 -1.828", "O 0.830 -1.400 1.512", "O -1.914 -0.905 -0.695", "H 1.111 1.894 0.700", "H -0.203 2.255 -0.230", "H 0.738 -0.627 -2.633", "H 0.808 -2.365 1.423", "H -0.407 1.770 1.335", "H -2.436 -1.052 0.109"], "the reactants' complex": ["O -0.641 1.283 1.457", "In 0.776 0.449 0.108", "O 1.822 -0.909 -1.102", "O 1.392 2.309 -0.682", "N 2.342 0.173 1.766", "Br -1.578 -1.948 -2.652", "Br -2.054 -4.011 -3.739", "O -1.040 0.280 -1.482", "O -0.357 -1.507 0.919", "O -2.910 1.017 0.210", "H -0.440 2.224 1.576", "H 1.404 -0.961 -1.974", "H 2.090 2.158 -1.337", "H 2.560 1.061 2.227", "H 3.222 -0.202 1.403", "H 2.018 -0.470 2.493", "H -0.938 0.951 -2.178", "H -1.866 0.540 -0.964", "H -0.416 -1.538 1.887", "H 0.111 -2.319 0.665", "H -3.397 0.271 0.591", "H -2.100 1.150 0.807"], "held point 1": ["O -0.835 1.428 -0.234", "In -0.186 -0.413 -0.999", "O -0.635 -0.627 -3.007", "O -2.251 -1.419 -0.394", "N 0.775 -1.744 0.322", "Br 1.373 0.564 2.893", "Br 1.911 2.557 3.997", "O 1.331 2.919 -0.285", "O -1.315 -2.291 1.984", "O 1.779 0.672 -1.694", "H -1.258 1.297 0.628", "H -1.446 -1.150 -3.098", "H -2.988 -0.788 -0.376", "H -2.127 -1.730 0.543", "H 1.748 -1.459 0.461", "H 0.826 -2.678 -0.096", "H 1.153 3.727 -0.789", "H 0.441 2.460 -0.186", "H -0.437 -2.054 1.542", "H -1.423 -1.668 2.718", "H 1.793 0.819 -2.653", "H 1.772 1.578 -1.279"], "intermediate 1": ["O 1.776 -1.964 -1.202", "In 0.743 -0.405 0.181", "O 2.543 -0.115 1.161", "O 0.517 -2.116 1.756", "N 0.955 1.273 -1.358", "Br -3.515 3.214 -1.692", "Br -0.784 2.212 -1.661", "O -2.856 0.604 0.618", "O -1.108 -1.109 -0.482", "O -0.384 1.028 1.592", "H 1.321 -2.114 -2.047", "H 1.267 0.930 -2.273", "H -0.407 -2.385 1.894", "H 0.856 -1.890 2.638", "H 1.628 1.990 -1.068", "H 2.963 0.697 0.839", "H -3.094 1.310 -0.014", "H 2.690 -1.729 -1.436", "H -2.324 -0.061 0.093", "H -1.135 -1.139 -1.450", "H -0.294 0.780 2.526", "H -1.359 0.989 1.383"], "held point 2": ["O 1.746 -2.090 -1.299", "In 1.130 -0.588 0.001", "O 2.880 -0.067 1.002", "O 0.489 -2.014 1.707", "N 1.262 1.140 -1.587", "Br -4.132 2.991 -1.199", "Br -0.306 2.160 -1.999", "O -2.592 0.676 0.466", "O -0.965 -1.111 -0.705", "O -0.017 0.969 1.227", "H 2.713 -2.146 -1.277", "H 1.598 0.762 -2.481", "H 1.217 -2.191 2.326", "H 0.200 -2.887 1.392", "H 1.966 1.821 -1.278", "H 2.768 0.790 1.439", "H -3.058 1.392 -0.045", "H -3.244 0.334 1.098", "H -1.690 -0.511 -0.387", "H -1.081 -1.229 -1.661", "H 0.116 0.841 2.180", "H -0.999 0.958 1.080"], "intermediate 2": ["O 0.422 1.302 -1.685", "In 0.493 -0.354 -0.406", "O 0.179 -1.945 1.251", "O 1.649 -1.819 -1.316", "N 2.205 0.367 1.020", "Br 2.389 2.240 1.348", "Br -3.090 -1.666 1.607", "O -1.520 -1.095 -1.230", "O -0.845 0.746 1.067", "O -1.194 2.939 -0.406", "H 1.312 1.597 -1.931", "H 0.462 -2.825 0.950", "H -2.140 -1.361 -0.506", "H 2.049 -1.456 -2.121", "H 2.091 -0.068 1.944", "H 3.116 0.055 0.661", "H -0.773 -2.042 1.496", "H -1.417 -1.884 -1.789", "H -1.648 0.236 1.317", "H -1.153 1.593 0.635", "H -2.021 3.010 -0.906", "H -0.564 2.430 -1.001"], "saddle 1": ["O -0.576 -0.970 -1.363", "In 0.380 0.355 -0.093", "O 1.326 1.714 1.126", "O 0.460 1.869 -1.967", "N 1.794 -1.451 0.615", "Br 1.145 -3.219 0.969", "Br 3.217 0.352 -1.643", "O -1.609 1.701 -0.060", "O -2.497 -1.869 0.251", "O -0.776 -0.468 1.762", "H -0.933 -0.476 -2.117", "H 2.209 1.876 0.758", "H -2.289 1.380 0.554", "H 1.397 1.759 -2.237", "H 2.518 -1.549 -0.109", "H 2.281 -1.165 1.473", "H 0.378 2.797 -1.689", "H -1.426 2.613 0.221", "H -2.450 -2.834 0.330", "H -1.837 -1.624 -0.461", "H -1.517 -1.025 1.397", "H -1.196 0.234 2.283"], "intermediate 3": ["O -1.622 1.149 0.884", "In 0.322 0.603 0.307", "O 0.014 1.815 -1.630", "O -0.785 -1.108 -0.815", "N 0.589 -0.970 2.087", "Br 1.623 2.491 1.628", "Br -0.348 -0.697 3.730", "O 1.999 -0.323 -0.574", "O 1.669 0.330 -3.112", "O -3.037 -1.052 0.652", "H -1.608 1.678 1.695", "H -0.909 1.803 -1.931", "H -1.637 -1.306 -0.339", "H -3.024 -1.581 1.463", "H 2.811 0.040 -0.190", "H 1.581 -1.034 2.344", "H 0.313 -1.905 1.765", "H -0.284 -1.938 -0.844", "H 0.551 1.372 -2.345", "H 1.933 0.026 -2.191", "H -2.595 -0.181 0.887", "H 2.444 0.788 -3.471"], "saddle 2": ["O -0.978 1.713 -0.359", "In 0.853 0.740 -0.461", "O 1.268 1.209 1.772", "O 1.794 -1.066 -0.069", "N -1.334 -0.880 1.184", "Br 2.528 2.456 -1.391", "Br -1.830 -2.476 0.248", "O 1.373 -1.382 2.502", "O -1.869 1.457 -2.849", "O 0.275 -0.111 -2.549", "H -2.159 -0.651 1.749", "H 0.539 1.711 2.172", "H -0.570 0.344 -2.824", "H 2.116 -1.751 3.003", "H 0.078 -1.061 -2.523", "H -0.613 -1.188 1.849", "H -1.510 1.118 0.197", "H 1.509 -1.741 -0.702", "H 1.309 0.342 2.258", "H -1.660 1.625 -1.882", "H 1.622 -1.444 1.532", "H -2.741 1.036 -2.858"], "the products' complex": ["O -2.004 -0.142 -1.833", "In 0.983 -1.062 -0.151", "O 0.326 0.782 -0.988", "O -0.035 -2.018 -2.036", "N 0.183 2.228 1.979", "Br 3.394 -0.938 -1.192", "Br 1.095 -3.459 0.899", "O -0.351 2.639 0.727", "O 1.470 -0.069 1.804", "O -1.201 -0.944 0.686", "H -1.202 0.429 -1.668", "H 0.984 1.122 -1.613", "H -0.289 -2.949 -1.924", "H -0.877 -1.521 -2.177", "H -1.796 -0.722 -0.066", "H -0.609 2.151 2.626", "H -2.638 0.381 -2.344", "H -0.073 1.925 0.073", "H 0.998 0.853 1.889", "H 2.418 0.093 1.938", "H 0.758 3.004 2.322", "H -1.532 -1.781 1.051"]}, "notes_on_the_results": {"doubts": ["The highest point of the climb is held point 1, and no saddle, so the barrier is only a rough one."]}, "run_times": ["search by a learned potential (OrbMol-v2) plus a model of solvation, 9 runs (11 to 22 atoms): 42 to 2,310 s each on 16 vCPUs (AMD EPYC, Intel Xeon).", "convergence of saddles, with the descents to their ends, by B3LYP-D4 in C-PCM water, in PySCF, 8 runs (22 atoms): 527 to 1,113 s each on 8 vCPUs (AMD EPYC, Intel Xeon).", "relaxation of the lowest candidates by B3LYP-D4 in C-PCM water, in PySCF, 11 runs (22 atoms): 151 to 1,136 s each on 8 vCPUs (AMD EPYC, Intel Xeon).", "vibrations by B3LYP-D4 in C-PCM water, in PySCF, 14 runs (22 atoms): 609 to 1,206 s each on 16 vCPUs (AMD EPYC, Intel Xeon).", "def2-TZVPD single points in PySCF, in four functionals in SMD water, and in ωB97M-V also in C-PCM and a vacuum, 20 runs (2 to 22 atoms): 29 to 1,237 s each on 4 vCPUs (AMD EPYC, Intel Xeon).", "relaxation of the lowest candidates by B3LYP-D4 in C-PCM water, in PySCF, 5 runs (2 to 11 atoms): 14 to 268 s each on 4 vCPUs (AMD EPYC).", "vibrations by B3LYP-D4 in C-PCM water, in PySCF, 5 runs (2 to 11 atoms): 10 to 253 s each on 4 vCPUs (AMD EPYC, Intel Xeon).", "search by a learned potential (OrbMol-v2) plus a model of solvation, 3 runs (2 to 9 atoms): 14 to 212 s each on 4 vCPUs (AMD EPYC)."]}